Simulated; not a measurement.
{"formula": "NdCr4Al8", "space_group": "I4/mmm", "property": "surface energy and work function", "of": {"face": "(1 1 0)", "terminations": ["2 Al, with 2 Al at 0.79 Å and 2 Cr at 1.75 Å beneath it as cut", "NdCr2, with 2 Al at 1.46 Å beneath it as cut"]}, "method": {"name": "r²SCAN on a slab", "program": "our DFT code", "known_error": "In our r²SCAN tests on four faces of Fe and Ni, work functions were 0.25 to 1.0 eV too low, and Fe's mean surface energy matched measurement; other magnets' are untested."}, "notes": ["The slab was started in the crystal's magnetic order, and no other was tried at the face.", "The surface stress is rough: in our test on one face of a metal, it went from 0.8 to 1.9 N/m with the mesh and the thickness.", "The moments are sizes, for each element's outermost atoms, however deep those lie. Each is within a sphere whose radius is about 0.4 of its atom's shortest bond, so a change in that bond at the face changes the value by that alone.", "The cut breaks 23.9 Cr–Al (2.63 to 2.77 Å), 17.9 Nd–Al (3.19 to 3.33 Å), 6.0 Al–Al (2.93 Å) and 6.0 Nd–Cr (3.47 Å) bonds per nm², for the two new faces together.", "The slab's two sides differ, so its energy and stress are their means, and any pair of numbers is in the order of the terminations.", "The slab is bare and stoichiometric. A learned potential (PET-OMat) chose its cut and starting positions, from which r²SCAN relaxed it, with its middle held. A reconstruction may have been missed, and no other thickness was tried.", "The remaining notes are on the crystal's structure and ground state.", "Nd is calculated as trivalent, with its 4f electrons held in the core, so their moment and levels are left out. Its PAW file is pslibrary's, regenerated with an added f projector that was set by agreement with VASP.", "r²SCAN puts the magnetic metals Cr, Fe and Co too low in energy beside many of their compounds, so one that has been made can seem unstable, most of all where that element is among its competing phases.", "r²SCAN can give a metal moments that are too large, or that the real one lacks, and can choose the wrong order."], "values": {"mean_surface_energy_J_per_m2": 1.7, "work_function_eV": [4.14, 3.61], "mean_tensile_surface_stress_averaged_over_directions_N_per_m": 0.8, "outer_atoms_move_out_from_slab_middle_A": [{"Al": -0.12}, {"Nd": -0.03, "Cr": -0.04}], "moment_within_spheres_of_topmost_atoms_μB": [{"Cr": 2.93}, {"Cr": 3.55}], "their_moment_within_spheres_in_the_crystal_μB": [{"Cr": 2.97}, {"Cr": 2.97}]}, "structure": {"cell": {"a": 9.092, "c": 5.212}, "sites": [["Nd", "2a", 0, 0, 0], ["Cr", "8f", 0.25, 0.25, 0.25], ["Al", "8i", 0.3505, 0, 0], ["Al", "8j", 0.2724, 0.5, 0]], "relaxed_in": "r²SCAN", "starting_structure": "a calculated one from the Materials Project", "slab": {"atoms": 52, "thickness_A": 12.9, "surface_cell": {"a": 5.21, "b": 12.86, "gamma": 90.0}}}, "ground_state": {"method": "r²SCAN", "program": "our DFT code", "energy_above_hull_meV_per_atom": 4, "magnetic_order_without_4f_moments": "antiferromagnetic"}, "notes_on_the_results": {"notes": ["Another cut of this face gives 1.74 J/m², as the mean of its two sides.", "Another cut of this face gives 1.76 J/m²."]}, "run_times": {"this_property": ["The learned potential PET-OMat, first guess at the structure, which DFT may not use (26 atoms): 8 s on 4 vCPUs (AMD EPYC).", "The learned potential PET-OMat, screening and relaxations of candidate slabs, 4 runs: from 46 s (at most 96 atoms, 1 face) to 3.5 min (at most 200 atoms, 6 faces) on 16 vCPUs (AMD EPYC), summing to 7.9 min.", "Our DFT code, r²SCAN relaxation in a fixed cell, 6 runs (spin-polarised, cell with vacuum): from 53 s (52 atoms, 21 k-points, 4 steps) to 4.7 min (78 atoms, 16 k-points, 6 steps) on 16 vCPUs (AMD EPYC), summing to 15 min.", "Our DFT code, r²SCAN single point, 9 runs (spin-polarised): from 68 s (26 atoms, 528 k-points) to 7.3 min (78 atoms, 36 k-points, cell with vacuum) on 16 vCPUs, summing to 25 min.", "Together these used 13 vCPU-hours.", "These runs were for 6 cuts of its faces together."]}}